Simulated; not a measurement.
{"formula": "Sr2Ag3Sn", "space_group": "Pmc2_1", "property": "electric field gradients and quadrupole couplings", "method": {"name": "r²SCAN", "program": "dft", "known_error": "In our tests on 74 crystals, 83 quadrupole couplings of various elements lay typically 10% from the measured ones, and within 25% four times in five, though small ones can be far off."}, "notes": ["The gradients are for atoms at rest. Vzz is the tensor's principal value of largest size. A coupling is the size of eQVzz/h, for the isotope's tabulated quadrupole moment Q (Stone, IAEA, INDC(NDS)-0833, 2021). A site's number counts its element's sites in the structure's order.", "Spin–orbit coupling is left out, which can move the gradients at and beside Sn. In our tests it moved some heavy elements' by next to nothing, and Bi's in Bi₂Se₃ by over half."], "caution": "Some of these results are doubtful; see the notes after them.", "structure": {"cell": {"a": 4.876, "b": 8.302, "c": 7.883}, "sites": [["Sr", "2a", 0, 0.0503, 0], ["Sr", "2b", 0.5, 0.4588, 0.0071], ["Ag", "2a", 0, 0.3339, 0.7011], ["Ag", "2a", 0, 0.3362, 0.3039], ["Ag", "2b", 0.5, 0.1606, 0.3178], ["Sn", "2b", 0.5, 0.1694, 0.6948]], "relaxed_in": "r²SCAN", "starting_structure": "a calculated one, made by putting other elements into a structure from the Materials Project or the Crystallography Open Database and relaxing it with the learned potential PET-OMat"}, "values": {"sites": {"Sr1": {"Vzz_1e21_V_per_m2": 2.25, "asymmetry": 0.42, "Vzz_axis": "towards a neighbouring Ag", "isotope": "87Sr", "quadrupole_coupling_size_MHz": 16.6, "highest_NQR_line_MHz": 2.72}, "Sr2": {"Vzz_1e21_V_per_m2": -2.58, "asymmetry": 0.3, "Vzz_axis": "towards a neighbouring Sn", "isotope": "87Sr", "quadrupole_coupling_size_MHz": 19.0, "highest_NQR_line_MHz": 3.14}, "Ag1": {"Vzz_1e21_V_per_m2": 11.5, "asymmetry": 0.95}, "Ag2": {"Vzz_1e21_V_per_m2": 6.41, "asymmetry": 0.01}, "Ag3": {"Vzz_1e21_V_per_m2": -5.27, "asymmetry": 0.43}, "Sn": {"Vzz_1e21_V_per_m2": 5.4, "asymmetry": 0.75}}}, "ground_state": {"method": "r²SCAN", "program": "dft", "energy_above_hull_meV_per_atom": 34, "magnetic_order": "none"}, "notes_on_the_results": {"notes": ["At Ag1, Ag2, Ag3 and Sn, a coarser mesh of k-points may change the gradient by up to a quarter, or by 0.04 × 10²¹ V/m² where it is small.", "Where the asymmetry is near 1, Vzz's sign and axis say little."]}, "run_times": {"this_property": ["r²SCAN single point with electric field gradients, 2 runs (12 atoms): 22 s (300 k-points) and 37 s (600 k-points) on 16 vCPUs (AMD EPYC)."]}}